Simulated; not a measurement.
{"material": "amorphous SiO₂/largely crystalline HfO₂ with an oxide layer of 75% Zr and 25% Ge", "family": "dipole layers between amorphous silica and largely crystalline hafnia", "design": {"dopant": "Zr", "codopant": "Ge", "share": 25}, "added_cations_1e14_per_cm2": {"Ge": 1.81, "Zr": 5.44}, "method": "Learned potentials made this structure. NEP89 quenched the two films, and PET-MAD relaxed them, and then, with every mass set to 25 u, melted the middle of the stack at 5000 K, held it at 3200 K for 4.5 ps, cooled it to 1400 K in 9 ps and then to 100 K, and relaxed it. r²SCAN at 500 eV (PAW, Γ point, dipole correction) then relaxed it for up to 12 steps, towards 0.12 eV/Å. Atoms tagged 0 stayed where the potentials put them, and those tagged 2 moved as one body. The undoped stacks' and crystalline oxides' values were calculated beforehand in the DFT code, with the same PAW files. A threshold shift is the vacuum step of a blank, which is the same stack with a layer of HfO₂, less this stack's.", "check_against_measurements": "This method missed its check: for six elements, differences between mean shifts were 0.32 V off, where 0.25 was allowed and predicting no change gives 0.44. That supports a large change's direction, and not its size. The other quantities are unchecked. No measured shift was compared for Ge. No measured shift was compared for Zr.", "limits": "There is no silicon channel, gate metal or fixed charge, and the layer was put at the interface by hand. The potentials have no explicit long-range electrostatics. PET-MAD's energies favour large dipoles more than r²SCAN's do, so it probably exaggerates differences between layers. The slab's free faces can set its gap. The melt's height is fixed by an assumed volume for each oxide, which the added thickness mostly repeats.", "note": "This is one small glass. Its step scatters from glass to glass by 0.6 to 1.2 V, depending on the layer, so only the mean of many is a prediction. A state's shares are as the DFT code divides it among the atoms, and another division would give other shares.", "zero_of_the_shifts": "The blank only adds HfO₂ to HfO₂, which should shift nothing, yet its vacuum step lies 0.26 ± 0.05 V from that of the stack with no layer, for an unknown cause. So the zero of these shifts is unsure by about that much, and those from the blank were mostly more negative than the measured ones. This layer's mean shift is negative from the blank and positive from the stack with no layer, so the calculation doesn't show which way it moves a threshold.", "threshold_shift_of_all_cells_V": {"mean": -0.097, "standard_error": 0.07, "cells": 127, "mean_from_the_stack_with_no_layer": 0.168}, "r2SCAN": {"vacuum_step_hafnia_less_silica_eV": -1.877, "slab_gap_eV": 3.906, "highest_filled_state_shares": {"O": 0.95, "Si": 0.02, "Hf": 0.02, "Zr": 0.02, "Ge": 0.0}, "lowest_empty_state_shares": {"O": 0.32, "Si": 0.01, "Hf": 0.03, "Zr": 0.64, "Ge": 0.0}, "threshold_shift_V": -0.018, "largest_force_left_eV_per_angstrom": 0.108, "dopants": {"Ge": {"effective_coordination_number": 4.47, "oxygen_bond_angstrom": 1.795, "share_of_its_oxygens_on_Si": 0.33, "share_of_its_oxygens_on_Hf": 0.56}, "Zr": {"effective_coordination_number": 5.08, "oxygen_bond_angstrom": 2.08, "share_of_its_oxygens_on_Si": 0.35, "share_of_its_oxygens_on_Hf": 0.52}}, "Si_O_Si_bridges": 40, "oxygens_on_one_Si": 16, "O_O_bonds": 0}, "structure_from_the_learned_potentials": {"cell_angstrom": [10.5, 10.5, 29.0], "elements": "O O O O Si Si O Si Si Si Si O O Si O O O O Si O O O Si O O O Si Si O Si Si Si Si O O O O Si O O O Si O Si O O O O Si O O O O O O Si Si O Si O O O O O Si O O O O Si O O Hf O O O O O O O O O O O O O O Hf O Hf O Hf O O Hf O O O O O Hf Hf O Hf O O O O O Hf O Hf Hf Hf O Hf O Hf O Hf O O O O O O Hf Hf Hf O Hf O O O Hf Hf Hf O O O O Hf Hf O O Zr O O Zr Zr Zr O O Zr O Ge O O O O O Zr O O O Ge O O", "tags": "111001101011111101001001001001000101011101111011100000110100111010100101112111121122211222112212121121212222222112221212121211122212112121121112111111111111111111111111", "positions_angstrom": [[3.097, 6.102, 16.826], [4.736, 10.027, 15.531], [9.129, 5.308, 11.809], [1.158, 9.436, 7.169], [10.282, 9.322, 7.975], [6.976, 4.958, 14.022], [1.556, 9.113, 11.429], [3.871, 9.848, 6.483], [1.62, 1.76, 11.05], [7.702, 5.45, 6.435], [3.545, 0.346, 9.291], [4.713, 7.398, 10.927], [1.129, 5.705, 11.003], [10.34, 6.362, 11.76], [2.449, 1.017, 12.266], [1.904, 3.288, 10.617], [6.388, 6.367, 6.236], [0.062, 1.727, 11.531], [8.786, 3.986, 8.828], [4.925, 8.612, 6.313], [10.316, 4.352, 9.19], [4.45, 1.598, 8.805], [5.206, 7.167, 6.996], [9.702, 9.881, 12.173], [5.641, 7.363, 8.561], [8.546, 9.056, 5.395], [5.218, 1.038, 15.235], [4.771, 2.083, 7.292], [7.656, 3.997, 5.7], [1.285, 4.583, 9.839], [1.164, 9.407, 5.557], [3.706, 4.853, 7.892], [9.131, 0.048, 5.798], [4.711, 5.076, 9.207], [3.899, 6.18, 6.956], [7.973, 3.641, 10.175], [9.299, 10.493, 7.428], [7.683, 4.768, 11.314], [6.28, 9.359, 11.95], [8.856, 2.569, 16.782], [9.624, 7.906, 7.515], [10.487, 9.071, 11.007], [4.084, 2.1, 15.672], [9.575, 0.967, 12.59], [4.31, 10.052, 10.446], [0.422, 7.996, 5.149], [3.773, 9.135, 12.756], [5.742, 4.49, 14.949], [5.46, 6.397, 9.847], [3.931, 3.467, 7.06], [6.352, 2.299, 7.159], [4.395, 0.877, 6.248], [0.125, 0.099, 5.092], [2.744, 9.601, 5.299], [8.344, 4.603, 14.866], [2.344, 9.9, 12.612], [9.46, 7.758, 5.879], [2.849, 4.574, 14.807], [7.792, 2.586, 6.506], [8.871, 6.288, 5.659], [6.798, 5.927, 10.606], [8.015, 1.328, 12.221], [9.858, 7.607, 10.846], [8.246, 1.367, 5.516], [4.777, 8.917, 11.484], [8.867, 2.793, 7.717], [1.501, 9.805, 13.982], [2.251, 5.004, 8.59], [7.91, 5.144, 8.04], [2.215, 5.867, 15.44], [3.472, 9.816, 8.071], [10.392, 9.663, 9.525], [1.81, 2.364, 18.399], [3.168, 0.793, 18.378], [1.463, 9.469, 23.906], [8.625, 7.607, 18.472], [2.123, 9.55, 16.483], [6.227, 7.554, 18.378], [5.487, 7.374, 15.728], [6.706, 5.97, 23.908], [0.654, 0.606, 18.108], [3.117, 3.996, 18.15], [1.778, 7.718, 22.089], [9.521, 9.474, 23.856], [9.517, 5.978, 23.863], [8.494, 0.548, 18.156], [0.407, 2.476, 19.906], [5.558, 0.721, 23.477], [4.308, 4.228, 21.895], [8.15, 5.974, 22.386], [3.185, 9.435, 20.274], [4.673, 7.694, 19.773], [4.308, 0.721, 21.89], [7.033, 4.223, 22.093], [4.302, 3.992, 16.127], [7.032, 0.722, 22.092], [3.232, 5.997, 20.046], [4.264, 5.981, 23.854], [0.457, 5.871, 20.09], [0.622, 5.829, 15.817], [5.562, 4.222, 23.48], [4.573, 0.695, 19.819], [7.032, 7.722, 22.095], [1.87, 5.796, 18.546], [1.781, 0.721, 22.088], [9.56, 0.722, 21.902], [9.52, 2.472, 23.857], [6.706, 9.472, 23.908], [1.778, 4.225, 22.083], [2.896, 9.47, 22.372], [4.265, 9.473, 23.845], [9.798, 0.698, 19.722], [1.991, 9.533, 18.57], [0.315, 0.72, 23.483], [9.559, 4.225, 21.903], [5.557, 7.722, 23.481], [1.386, 2.388, 16.393], [0.316, 4.221, 23.484], [2.088, 0.896, 9.744], [0.313, 7.719, 23.487], [0.481, 9.512, 20.024], [1.462, 5.967, 23.907], [8.469, 9.522, 20.26], [1.462, 2.474, 23.9], [5.489, 1.158, 13.603], [3.166, 2.505, 20.249], [4.57, 4.052, 19.682], [2.898, 5.972, 22.375], [8.148, 9.472, 22.384], [4.265, 2.473, 23.844], [9.711, 4.206, 19.788], [6.706, 2.472, 23.904], [10.084, 9.798, 15.853], [5.738, 2.456, 19.979], [8.15, 2.472, 22.383], [10.032, 7.714, 19.865], [2.897, 2.474, 22.37], [5.632, 3.762, 17.785], [8.373, 2.554, 19.971], [9.56, 7.719, 21.902], [5.826, 5.719, 19.811], [3.84, 8.329, 16.071], [7.216, 9.398, 18.611], [4.307, 7.721, 21.892], [0.192, 7.016, 13.191], [8.427, 0.529, 15.921], [7.407, 9.384, 16.597], [2.399, 7.367, 14.822], [7.17, 8.045, 14.957], [1.124, 0.586, 15.62], [9.481, 4.389, 16.394], [8.428, 5.931, 20.327], [6.948, 4.143, 12.603], [0.256, 7.958, 14.924], [1.062, 7.642, 18.354], [7.364, 6.253, 18.898], [9.878, 1.264, 14.177], [8.972, 7.382, 15.45], [6.998, 6.523, 13.654], [5.714, 9.399, 20.082], [3.732, 8.325, 18.099], [7.028, 2.33, 18.239], [0.462, 4.305, 18.11], [8.272, 4.861, 18.081], [5.987, 0.61, 18.338], [6.788, 0.271, 12.864], [6.61, 1.526, 15.972], [7.633, 9.958, 14.184]]}, "structure_after_r2SCAN": {"cell_angstrom": [10.5, 10.5, 29.0], "elements": "O O O O Si Si O Si Si Si Si O O Si O O O O Si O O O Si O O O Si Si O Si Si Si Si O O O O Si O O O Si O Si O O O O Si O O O O O O Si Si O Si O O O O O Si O O O O Si O O Hf O O O O O O O O O O O O O O Hf O Hf O Hf O O Hf O O O O O Hf Hf O Hf O O O O O Hf O Hf Hf Hf O Hf O Hf O Hf O O O O O O Hf Hf Hf O Hf O O O Hf Hf Hf O O O O Hf Hf O O Zr O O Zr Zr Zr O O Zr O Ge O O O O O Zr O O O Ge O O", "tags": "111001101011111101001001001001000101011101111011100000110100111010100101112111121122211222112212121121212222222112221212121211122212112121121112111111111111111111111111", "positions_angstrom": [[3.116, 5.687, 16.83], [4.787, 9.609, 15.554], [9.099, 5.211, 11.804], [1.158, 9.436, 7.169], [10.282, 9.322, 7.975], [7.011, 4.571, 14.043], [1.607, 8.981, 11.399], [3.871, 9.848, 6.483], [1.63, 1.673, 11.082], [7.702, 5.45, 6.435], [3.575, 0.327, 9.299], [4.675, 7.33, 10.882], [1.14, 5.603, 11.04], [10.325, 6.245, 11.755], [2.457, 0.89, 12.284], [1.879, 3.2, 10.601], [6.388, 6.367, 6.236], [0.088, 1.633, 11.63], [8.786, 3.986, 8.828], [4.925, 8.612, 6.313], [10.315, 4.338, 9.194], [4.45, 1.598, 8.805], [5.206, 7.167, 6.996], [9.778, 9.737, 12.185], [5.641, 7.363, 8.561], [8.546, 9.056, 5.395], [5.262, 0.624, 15.286], [4.771, 2.083, 7.292], [7.656, 3.997, 5.7], [1.294, 4.524, 9.835], [1.164, 9.407, 5.557], [3.706, 4.853, 7.892], [9.131, 0.048, 5.798], [4.732, 5.043, 9.178], [3.899, 6.18, 6.956], [7.953, 3.585, 10.139], [9.299, 10.493, 7.428], [7.652, 4.662, 11.316], [6.348, 9.182, 11.868], [8.908, 2.143, 16.809], [9.624, 7.906, 7.515], [10.535, 8.953, 10.989], [4.109, 1.67, 15.719], [9.642, 0.792, 12.666], [4.379, 10.032, 10.433], [0.422, 7.996, 5.149], [3.836, 9.036, 12.716], [5.794, 4.056, 14.973], [5.47, 6.356, 9.829], [3.931, 3.467, 7.06], [6.352, 2.299, 7.159], [4.395, 0.877, 6.248], [0.125, 0.099, 5.092], [2.744, 9.601, 5.299], [8.384, 4.157, 14.858], [2.392, 9.762, 12.591], [9.46, 7.758, 5.879], [2.904, 4.142, 14.82], [7.792, 2.586, 6.506], [8.871, 6.288, 5.659], [6.758, 5.847, 10.654], [8.065, 1.128, 12.363], [9.889, 7.497, 10.829], [8.246, 1.367, 5.516], [4.812, 8.843, 11.427], [8.867, 2.793, 7.717], [1.623, 9.574, 13.99], [2.251, 5.004, 8.59], [7.91, 5.144, 8.04], [2.259, 5.446, 15.426], [3.472, 9.816, 8.071], [10.391, 9.608, 9.538], [1.877, 1.922, 18.433], [3.227, 0.339, 18.393], [1.545, 9.006, 23.926], [8.691, 7.155, 18.502], [2.101, 9.065, 16.496], [6.292, 7.105, 18.402], [5.526, 6.971, 15.781], [6.788, 5.508, 23.929], [0.715, 0.179, 18.138], [3.163, 3.576, 18.177], [1.86, 7.256, 22.109], [9.603, 9.011, 23.876], [9.6, 5.515, 23.884], [8.547, 0.126, 18.19], [0.474, 2.044, 19.929], [5.64, 0.258, 23.498], [4.39, 3.765, 21.916], [8.232, 5.511, 22.407], [3.254, 8.974, 20.29], [4.73, 7.247, 19.784], [4.39, 0.258, 21.911], [7.116, 3.76, 22.113], [4.341, 3.565, 16.143], [7.115, 0.259, 22.113], [3.294, 5.549, 20.069], [4.346, 5.518, 23.874], [0.52, 5.415, 20.118], [0.662, 5.398, 15.787], [5.644, 3.76, 23.501], [4.633, 0.235, 19.837], [7.114, 7.26, 22.116], [1.918, 5.346, 18.574], [1.863, 0.258, 22.109], [9.642, 0.26, 21.923], [9.602, 2.009, 23.878], [6.789, 9.01, 23.929], [1.861, 3.762, 22.103], [2.978, 9.007, 22.393], [4.347, 9.011, 23.866], [9.865, 0.262, 19.742], [2.044, 9.084, 18.588], [0.398, 0.258, 23.504], [9.641, 3.762, 21.924], [5.64, 7.259, 23.502], [1.452, 1.996, 16.432], [0.398, 3.759, 23.505], [2.104, 0.82, 9.773], [0.395, 7.257, 23.507], [0.55, 9.071, 20.044], [1.544, 5.504, 23.927], [8.546, 9.067, 20.277], [1.545, 2.012, 23.92], [5.556, 0.813, 13.676], [3.236, 2.052, 20.26], [4.633, 3.607, 19.7], [2.981, 5.51, 22.396], [8.23, 9.01, 22.405], [4.347, 2.01, 23.865], [9.767, 3.76, 19.804], [6.789, 2.009, 23.925], [10.122, 9.419, 15.848], [5.804, 2.011, 20.001], [8.232, 2.009, 22.404], [10.1, 7.273, 19.885], [2.979, 2.011, 22.391], [5.664, 3.313, 17.811], [8.445, 2.099, 20.015], [9.643, 7.256, 21.923], [5.892, 5.263, 19.828], [3.866, 7.908, 16.075], [7.279, 8.956, 18.646], [4.39, 7.258, 21.913], [0.155, 6.869, 13.204], [8.487, 0.148, 15.96], [7.486, 8.98, 16.637], [2.439, 6.946, 14.804], [7.212, 7.67, 15.027], [1.19, 0.212, 15.641], [9.537, 3.95, 16.384], [8.487, 5.477, 20.345], [6.958, 3.896, 12.556], [0.294, 7.571, 15.024], [1.111, 7.192, 18.38], [7.429, 5.799, 18.91], [9.952, 0.981, 14.268], [9.018, 6.969, 15.532], [7.04, 6.151, 13.746], [5.781, 8.935, 20.112], [3.797, 7.896, 18.107], [7.073, 1.886, 18.275], [0.499, 3.878, 18.121], [8.308, 4.404, 18.09], [6.044, 0.152, 18.384], [6.874, -0.018, 12.908], [6.639, 1.104, 16.059], [7.68, 9.591, 14.209]]}, "run_times": ["melt and quench of 2 cells with the learned potential PET-MAD, 64 runs (168 atoms): 2,061 to 4,903 s each on 4 vCPUs (AMD EPYC, Intel Xeon).", "r²SCAN relaxation, 128 runs (168 atoms): 101 to 600 s each on 16 vCPUs (AMD EPYC, Intel Xeon).", "HSE06 single point, 4 runs (168 atoms): 434 to 776 s each on 16 vCPUs (AMD EPYC, Intel Xeon)."]}